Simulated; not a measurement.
{"formula": "BiMgF5", "space_group": "C2/c", "property": "elastic stiffness", "method": {"name": "r²SCAN, from the stresses under strains of about 1% with the atoms relaxed, at 0 K", "program": "dft", "known_error": "In our tests of r²SCAN on semiconductors and insulators without moments, the bulk modulus was typically 6% from the measured one (167 crystals), and the shear modulus 4%, mostly too high (57)."}, "notes": ["The constants are the independent ones, in Voigt's notation, with x along a and y in the plane of a and b.", "The first three moduli are a polycrystal's, as Hill's means of Reuss's and Voigt's bounds, and they give the sound speeds and the Debye temperature. The hydrostatic bulk modulus is a single crystal's, in the limit of zero pressure. The minimum conductivity is Cahill's estimate of what vibrations alone would carry in the same solid fully disordered, at high temperature, and isn't the crystal's.", "An elastically stable crystal can still have unstable vibrations.", "The values leave out spin–orbit coupling.", "The remaining notes are on the crystal's structure and ground state.", "Without spin–orbit coupling, the gap in r²SCAN of a compound of Pb, Bi or Po can be far wider than the real one, as it is in PbTe and Bi₂Te₃.", "With spin–orbit coupling a gap in r²SCAN is usually too narrow, so it needn't be nearer the real one than the gap without."], "caution": "Some of these results are doubtful; see the notes after them.", "structure": {"cell": {"a": 9.099, "b": 6.634, "c": 7.668, "beta": 114.81}, "sites": [["Bi", "4e", 0, 0.4455, 0.25], ["Mg", "4a", 0, 0, 0], ["F", "4e", 0, 0.0831, 0.25], ["F", "8f", 0.002, 0.3018, 0.9577], ["F", "8f", 0.2353, 0.006, 0.6182]], "relaxed_in": "r²SCAN", "starting_structure": "a calculated one from the Alexandria database"}, "values": {"bulk_modulus_GPa": 75.9, "shear_modulus_GPa": 28.9, "young_modulus_GPa": 77.0, "poisson_ratio": 0.33, "elastically_stable": true, "elastic_constants_GPa": {"C11": 138, "C12": 23.0, "C13": 58.6, "C22": 137, "C23": 63.6, "C33": 120, "C44": 35.1, "C55": 53.1, "C66": 17.3, "C15": 39.9, "C25": -25.1, "C35": -23.2, "C46": -13.3}, "density_g_per_cm3": 5.19, "hydrostatic_bulk_modulus_GPa": 75.6, "bulk_modulus_bounds_GPa": [75.6, 76.2], "shear_modulus_bounds_GPa": [20.1, 37.8], "universal_anisotropy_index": 4.4, "bulk_over_shear_modulus": 2.62, "young_moduli_along_x_y_z_GPa": [55.4, 99.6, 51.8], "linear_compressibilities_along_x_y_z_per_TPa": [5.07, 4.93, 3.22], "longitudinal_sound_speed_km_per_s": 4.7, "transverse_sound_speed_km_per_s": 2.36, "mean_sound_speed_km_per_s": 2.65, "debye_temperature_K": 320, "minimum_lattice_thermal_conductivity_W_per_m_K": 0.86}, "ground_state": {"method": "r²SCAN", "program": "dft", "energy_above_hull_meV_per_atom": 61, "magnetic_order": "none"}, "notes_on_the_results": {"notes": ["The crystal is so anisotropic that its polycrystal's shear modulus, and what follows from that, is only a rough guide.", "The remaining notes are on the crystal's structure and ground state.", "Learned potentials relaxed some other structures of this formula and put them higher, and DFT didn't calculate them, so one may still be lower."]}, "run_times": {"this_property": ["r²SCAN relaxation in a fixed cell for the elastic constants, 9 runs (14 atoms, 98 k-points): from 5 s (2 steps) to 28 s (9 steps) on 16 vCPUs (AMD EPYC), summing to 2.5 min."]}}